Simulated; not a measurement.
{"formula": "ScPdSn", "space_group": "P-62m", "property": "Bader charges", "method": {"name": "r²SCAN, with Bader's analysis of the density", "program": "our DFT code", "known_error": "In our tests on over 100 crystals, our DFT code's and VASP's mean charges of an element differed by 0.01 e in the median, and by about 0.3 e at most, in perchlorates, where our DFT code's match a calculation with all the electrons."}, "notes": ["Sites are numbered by element in the order of the structure's list, and are given only where an element's atoms differ by 0.05 e or more.", "A Bader charge is not an oxidation state: in a salt it's usually smaller, and in an alloy it also counts how the atoms share the space.", "Our own script averages the atoms' charges, and gives any maximum of the density on a bond between two like atoms of a non-metal or metalloid to those atoms.", "Electrons between the atoms, as in an electride, count as an atom's unless the density has a maximum there.", "The values leave out spin–orbit coupling."], "values": {"mean_charges_e": {"Sc": 1.59, "Pd": -1.34, "Sn": -0.24}, "charges_of_unlike_sites_e": {"Pd1": -1.14, "Pd2": -1.45}, "mean_basin_volumes_Å3": {"Sc": 11.6, "Pd": 23.3, "Sn": 23.4}}, "structure": {"cell": {"a": 7.508, "c": 3.583}, "sites": [["Sc", "3f", 0.392, 0, 0], ["Pd", "1a", 0, 0, 0], ["Pd", "2d", "1/3", "2/3", 0.5], ["Sn", "3g", 0.7252, 0, 0.5]], "relaxed_in": "r²SCAN", "starting_structure": "a calculated one from the Alexandria database"}, "ground_state": {"method": "r²SCAN", "program": "our DFT code", "energy_above_hull_meV_per_atom": 0, "magnetic_order": "none"}, "run_times": {"this_property": ["Our DFT code, r²SCAN single point with Bader charges (9 atoms, 686 k-points): 34 s on 4 vCPUs (AMD EPYC)."]}}